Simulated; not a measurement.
{"material": "amorphous GaLuO₃ on 4H-SiC", "family": "amorphous insulators on GaN and silicon carbide", "design": {"channel": "4H-SiC", "host": "Ga", "guest": "Lu", "share": 0.5, "nitrogen": 0}, "what": "one periodic stack of amorphous GaLuO₃ and 4H-SiC(0001), with two interfaces", "formula": "Ga21Lu21C120H24O75Si120", "method": "Quenched from the melt with the learned potential PET-MAD, and partly relaxed in r²SCAN with the channel's inner planes held. The barriers use this stack's line-up, HSE06 edges for the channel, and dielectric-dependent PBE0 edges for the vibrating glass. The channel is two mirrored halves, whose backs are capped with hydrogen and face each other across a gap.", "check_against_measurements": {"summary": "Barriers for holes were compared with 18 photoemission values from three groups, mostly of simple oxides on GaN. A change of insulator within one group's values was 0.63 eV off, against 1.03 eV for predicting no change, but among the metal oxides alone it was hardly better than predicting no change. Barriers for electrons failed the same check (1.6 eV off, no better than no change), and oxynitrides, the interface's own dipole and the other properties are unchecked.", "properties": {"barrier for holes": {"bar": "missed, with an error in a change of 0.63 eV, where 0.5 was allowed and predicting no change gives 1.03", "least_change_taken_as_resolved": "0.65 eV"}}, "failed": {"barrier for electrons": "an error in a change of 1.63 eV, against a bar of 0.50 and 1.60 for predicting no change"}}, "known_limit": "Against 12 measured cases on GaN and SiC, ten of this method's conduction edges were within about 0.8 eV, as often high as low. MgO's was about 3 eV too low, and that of an oxide of Al and Ti 1.5 eV too high. So a change in the barrier for electrons between insulators was no better than predicting none.", "caveats": ["By our own rule, a cell is partly crystallised if its cations' strongest Bragg peak is over half a perfect crystal's. Glassy ones have 0.15 to 0.4 of it, and some lie between.", "The hybrid's gaps of these glasses can miss those of real films by about 2 eV either way. Silica's is 9.9 eV against a measured 8.9 (Afanas'ev and Stesmans, 2000), and MgO's barriers on GaN are 2.3 eV for holes and 0.1 for electrons, against a measured 1.2 and 2.8 (Supardan and colleagues, 2019)."], "quench_ps": 13.8, "partly_crystallised": false, "strongest_bragg_peak_of_the_cations": 0.247, "barriers_ev": {"electrons": -0.21, "holes": 2.297}, "r2scan_gap_at_one_k_point_ev": 2.473, "largest_force_left_ev_angstrom": 0.041, "structure_from_learned_potential": {"lattice_angstrom": [[9.228, 5.328, 0.0], [-9.228, 5.328, 0.0], [0.0, 0.0, 44.987]], "sites_fractional": [["Si", 0.9995, 0.5, 0.609], ["Si", 0.1607, 0.8292, 0.6101], ["Si", 0.9965, 0.9999, 0.6096], ["Si", 0.1628, 0.3337, 0.6109], ["Si", 0.3311, 0.6669, 0.6101], ["Si", 0.3328, 0.1643, 0.6099], ["Si", 0.4951, 0.4978, 0.6105], ["Si", 0.6629, 0.8306, 0.6091], ["Si", 0.496, 0.0007, 0.6078], ["Si", 0.6702, 0.3414, 0.6093], ["Si", 0.8263, 0.6708, 0.6089], ["Si", 0.8258, 0.1671, 0.6094], ["C", 0.1655, 0.6662, 0.5955], ["C", 0.3278, 0.9972, 0.5953], ["C", 0.166, 0.1677, 0.5967], ["C", 0.3292, 0.4993, 0.5962], ["C", 0.498, 0.8335, 0.5956], ["C", 0.4986, 0.3328, 0.5959], ["C", 0.6599, 0.6649, 0.5949], ["C", 0.8294, 0.9996, 0.5959], ["C", 0.6625, 0.1697, 0.595], ["C", 0.8349, 0.506, 0.5954], ["C", 0.9966, 0.8339, 0.5955], ["C", 0.9968, 0.3319, 0.5957], ["Si", 0.1666, 0.6666, 0.5534], ["Si", 0.3321, 0.9996, 0.5533], ["Si", 0.1668, 0.1672, 0.5538], ["Si", 0.3323, 0.4997, 0.5538], ["Si", 0.4996, 0.833, 0.5533], ["Si", 0.4996, 0.333, 0.5536], ["Si", 0.6653, 0.6662, 0.5531], ["Si", 0.8326, 0.9998, 0.5535], ["Si", 0.666, 0.1675, 0.5531], ["Si", 0.8338, 0.5013, 0.5533], ["Si", 0.9995, 0.8334, 0.5534], ["Si", 0.9998, 0.3331, 0.5535], ["C", 0.1667, 0.5, 0.5393], ["C", 0.3333, 0.8333, 0.5393], ["C", 0.1667, 1.0, 0.5393], ["C", 0.3333, 0.3333, 0.5393], ["C", 0.5, 0.6667, 0.5393], ["C", 0.5, 0.1667, 0.5393], ["C", 0.6667, 0.5, 0.5393], ["C", 0.8333, 0.8333, 0.5393], ["C", 0.6667, 1.0, 0.5393], ["C", 0.8333, 0.3333, 0.5393], ["C", 0.0, 0.6667, 0.5393], ["C", 0.0, 0.1667, 0.5393], ["Si", 0.1667, 0.5, 0.4972], ["Si", 0.3333, 0.8333, 0.4972], ["Si", 0.1667, 1.0, 0.4972], ["Si", 0.3333, 0.3333, 0.4972], ["Si", 0.5, 0.6667, 0.4972], ["Si", 0.5, 0.1667, 0.4972], ["Si", 0.6667, 0.5, 0.4972], ["Si", 0.8333, 0.8333, 0.4972], ["Si", 0.6667, 1.0, 0.4972], ["Si", 0.8333, 0.3333, 0.4972], ["Si", 0.0, 0.6667, 0.4972], ["Si", 0.0, 0.1667, 0.4972], ["C", 0.1667, 0.6667, 0.4832], ["C", 0.3333, 0.0, 0.4832], ["C", 0.1667, 0.1667, 0.4832], ["C", 0.3333, 0.5, 0.4832], ["C", 0.5, 0.8333, 0.4832], ["C", 0.5, 0.3333, 0.4832], ["C", 0.6667, 0.6667, 0.4832], ["C", 0.8333, 0.0, 0.4832], ["C", 0.6667, 0.1667, 0.4832], ["C", 0.8333, 0.5, 0.4832], ["C", 0.0, 0.8333, 0.4832], ["C", 0.0, 0.3333, 0.4832], ["Si", 0.1667, 0.6667, 0.4412], ["Si", 0.3333, 0.0, 0.4412], ["Si", 0.1667, 0.1667, 0.4412], ["Si", 0.3333, 0.5, 0.4412], ["Si", 0.5, 0.8333, 0.4412], ["Si", 0.5, 0.3333, 0.4412], ["Si", 0.6667, 0.6667, 0.4412], ["Si", 0.8333, 0.0, 0.4412], ["Si", 0.6667, 0.1667, 0.4412], ["Si", 0.8333, 0.5, 0.4412], ["Si", 0.0, 0.8333, 0.4412], ["Si", 0.0, 0.3333, 0.4412], ["C", 1.0, 0.5, 0.4274], ["C", 0.1667, 0.8333, 0.4274], ["C", 0.0, 0.0, 0.4274], ["C", 0.1667, 0.3333, 0.4274], ["C", 0.3333, 0.6667, 0.4274], ["C", 0.3333, 0.1667, 0.4274], ["C", 0.5, 0.5, 0.4274], ["C", 0.6667, 0.8333, 0.4274], ["C", 0.5, 1.0, 0.4274], ["C", 0.6667, 0.3333, 0.4274], ["C", 0.8333, 0.6667, 0.4274], ["C", 0.8333, 0.1667, 0.4274], ["Si", 1.0, 0.5, 0.3853], ["Si", 0.1667, 0.8333, 0.3853], ["Si", 0.0, 0.0, 0.3853], ["Si", 0.1667, 0.3333, 0.3853], ["Si", 0.3333, 0.6667, 0.3853], ["Si", 0.3333, 0.1667, 0.3853], ["Si", 0.5, 0.5, 0.3853], ["Si", 0.6667, 0.8333, 0.3853], ["Si", 0.5, 1.0, 0.3853], ["Si", 0.6667, 0.3333, 0.3853], ["Si", 0.8333, 0.6667, 0.3853], ["Si", 0.8333, 0.1667, 0.3853], ["C", 0.1667, 0.6667, 0.3713], ["C", 0.3333, 0.0, 0.3713], ["C", 0.1667, 0.1667, 0.3713], ["C", 0.3333, 0.5, 0.3713], ["C", 0.5, 0.8333, 0.3713], ["C", 0.5, 0.3333, 0.3713], ["C", 0.6667, 0.6667, 0.3713], ["C", 0.8333, 0.0, 0.3713], ["C", 0.6667, 0.1667, 0.3713], ["C", 0.8333, 0.5, 0.3713], ["C", 0.0, 0.8333, 0.3713], ["C", 0.0, 0.3333, 0.3713], ["H", 0.1667, 0.6667, 0.3475], ["H", 0.3333, 0.0, 0.3475], ["H", 0.1667, 0.1667, 0.3475], ["H", 0.3333, 0.5, 0.3475], ["H", 0.5, 0.8333, 0.3475], ["H", 0.5, 0.3333, 0.3475], ["H", 0.6667, 0.6667, 0.3475], ["H", 0.8333, 0.0, 0.3475], ["H", 0.6667, 0.1667, 0.3475], ["H", 0.8333, 0.5, 0.3475], ["H", 0.0, 0.8333, 0.3475], ["H", 0.0, 0.3333, 0.3475], ["Si", 0.0029, 0.502, 0.0003], ["Si", 0.1662, 0.8317, 0.0013], ["Si", 0.0053, 0.0005, 0.9999], ["Si", 0.1671, 0.3306, 0.9999], ["Si", 0.3382, 0.6689, 0.9981], ["Si", 0.3364, 0.1655, 0.0009], ["Si", 0.4968, 0.4977, 0.9997], ["Si", 0.6697, 0.8399, 0.9992], ["Si", 0.4992, 0.0005, 0.9996], ["Si", 0.666, 0.335, 0.0003], ["Si", 0.8341, 0.6694, 0.0004], ["Si", 0.8331, 0.1716, 0.9998], ["C", 0.1704, 0.6664, 0.0134], ["C", 0.3331, 0.9979, 0.0147], ["C", 0.1697, 0.167, 0.0142], ["C", 0.332, 0.5006, 0.0133], ["C", 0.5007, 0.8346, 0.0132], ["C", 0.501, 0.3341, 0.0144], ["C", 0.6662, 0.6685, 0.0129], ["C", 0.8378, 0.0047, 0.013], ["C", 0.6657, 0.168, 0.0138], ["C", 0.8345, 0.5011, 0.0135], ["C", 0.0, 0.8331, 0.0146], ["C", 0.0016, 0.335, 0.0137], ["Si", 0.1678, 0.6664, 0.0559], ["Si", 0.3334, 0.9996, 0.0563], ["Si", 0.1672, 0.1668, 0.0561], ["Si", 0.3329, 0.5003, 0.0556], ["Si", 0.4997, 0.8332, 0.0556], ["Si", 0.5003, 0.3335, 0.0562], ["Si", 0.6665, 0.6671, 0.0555], ["Si", 0.8342, 0.0009, 0.0555], ["Si", 0.6663, 0.1668, 0.0559], ["Si", 0.8334, 0.5, 0.0559], ["Si", 0.9998, 0.8334, 0.0563], ["Si", 0.0003, 0.3337, 0.0559], ["C", 0.1667, 0.5, 0.0698], ["C", 0.3333, 0.8333, 0.0698], ["C", 0.1667, 1.0, 0.0698], ["C", 0.3333, 0.3333, 0.0698], ["C", 0.5, 0.6667, 0.0698], ["C", 0.5, 0.1667, 0.0698], ["C", 0.6667, 0.5, 0.0698], ["C", 0.8333, 0.8333, 0.0698], ["C", 0.6667, 1.0, 0.0698], ["C", 0.8333, 0.3333, 0.0698], ["C", 0.0, 0.6667, 0.0698], ["C", 0.0, 0.1667, 0.0698], ["Si", 0.1667, 0.5, 0.1119], ["Si", 0.3333, 0.8333, 0.1119], ["Si", 0.1667, 1.0, 0.1119], ["Si", 0.3333, 0.3333, 0.1119], ["Si", 0.5, 0.6667, 0.1119], ["Si", 0.5, 0.1667, 0.1119], ["Si", 0.6667, 0.5, 0.1119], ["Si", 0.8333, 0.8333, 0.1119], ["Si", 0.6667, 1.0, 0.1119], ["Si", 0.8333, 0.3333, 0.1119], ["Si", 0.0, 0.6667, 0.1119], ["Si", 0.0, 0.1667, 0.1119], ["C", 0.1667, 0.6667, 0.126], ["C", 0.3333, 0.0, 0.126], ["C", 0.1667, 0.1667, 0.126], ["C", 0.3333, 0.5, 0.126], ["C", 0.5, 0.8333, 0.126], ["C", 0.5, 0.3333, 0.126], ["C", 0.6667, 0.6667, 0.126], ["C", 0.8333, 0.0, 0.126], ["C", 0.6667, 0.1667, 0.126], ["C", 0.8333, 0.5, 0.126], ["C", 0.0, 0.8333, 0.126], ["C", 0.0, 0.3333, 0.126], ["Si", 0.1667, 0.6667, 0.1679], ["Si", 0.3333, 0.0, 0.1679], ["Si", 0.1667, 0.1667, 0.1679], ["Si", 0.3333, 0.5, 0.1679], ["Si", 0.5, 0.8333, 0.1679], ["Si", 0.5, 0.3333, 0.1679], ["Si", 0.6667, 0.6667, 0.1679], ["Si", 0.8333, 0.0, 0.1679], ["Si", 0.6667, 0.1667, 0.1679], ["Si", 0.8333, 0.5, 0.1679], ["Si", 0.0, 0.8333, 0.1679], ["Si", 0.0, 0.3333, 0.1679], ["C", 1.0, 0.5, 0.1818], ["C", 0.1667, 0.8333, 0.1818], ["C", 0.0, 0.0, 0.1818], ["C", 0.1667, 0.3333, 0.1818], ["C", 0.3333, 0.6667, 0.1818], ["C", 0.3333, 0.1667, 0.1818], ["C", 0.5, 0.5, 0.1818], ["C", 0.6667, 0.8333, 0.1818], ["C", 0.5, 1.0, 0.1818], ["C", 0.6667, 0.3333, 0.1818], ["C", 0.8333, 0.6667, 0.1818], ["C", 0.8333, 0.1667, 0.1818], ["Si", 1.0, 0.5, 0.2239], ["Si", 0.1667, 0.8333, 0.2239], ["Si", 0.0, 0.0, 0.2239], ["Si", 0.1667, 0.3333, 0.2239], ["Si", 0.3333, 0.6667, 0.2239], ["Si", 0.3333, 0.1667, 0.2239], ["Si", 0.5, 0.5, 0.2239], ["Si", 0.6667, 0.8333, 0.2239], ["Si", 0.5, 1.0, 0.2239], ["Si", 0.6667, 0.3333, 0.2239], ["Si", 0.8333, 0.6667, 0.2239], ["Si", 0.8333, 0.1667, 0.2239], ["C", 0.1667, 0.6667, 0.2379], ["C", 0.3333, 0.0, 0.2379], ["C", 0.1667, 0.1667, 0.2379], ["C", 0.3333, 0.5, 0.2379], ["C", 0.5, 0.8333, 0.2379], ["C", 0.5, 0.3333, 0.2379], ["C", 0.6667, 0.6667, 0.2379], ["C", 0.8333, 0.0, 0.2379], ["C", 0.6667, 0.1667, 0.2379], ["C", 0.8333, 0.5, 0.2379], ["C", 0.0, 0.8333, 0.2379], ["C", 0.0, 0.3333, 0.2379], ["H", 0.1667, 0.6667, 0.2617], ["H", 0.3333, 0.0, 0.2617], ["H", 0.1667, 0.1667, 0.2617], ["H", 0.3333, 0.5, 0.2617], ["H", 0.5, 0.8333, 0.2617], ["H", 0.5, 0.3333, 0.2617], ["H", 0.6667, 0.6667, 0.2617], ["H", 0.8333, 0.0, 0.2617], ["H", 0.6667, 0.1667, 0.2617], ["H", 0.8333, 0.5, 0.2617], ["H", 0.0, 0.8333, 0.2617], ["H", 0.0, 0.3333, 0.2617], ["Lu", 0.9552, 0.6302, 0.8715], ["O", 0.4909, 0.0004, 0.6446], ["O", 0.6204, 0.2119, 0.8066], ["Ga", 0.8655, 0.678, 0.7912], ["O", 0.8458, 0.0345, 0.8076], ["Lu", 0.4176, 0.8612, 0.8522], ["O", 0.5962, 0.6364, 0.7069], ["O", 0.0753, 0.7853, 0.909], ["Ga", 0.8525, 0.3499, 0.9354], ["O", 0.8288, 0.7581, 0.8728], ["O", 0.6553, 0.0905, 0.8565], ["O", 0.2725, 0.4079, 0.8895], ["Ga", 0.9937, 0.6679, 0.942], ["O", 0.8353, 0.1907, 0.9635], ["Ga", 0.7435, 0.7744, 0.6772], ["O", 0.0061, 0.5102, 0.9629], ["Ga", 0.7434, 0.1287, 0.818], ["O", 0.2849, 0.7887, 0.8088], ["Lu", 0.1118, 0.5509, 0.8079], ["O", 0.0951, 0.0755, 0.9042], ["Lu", 0.898, 0.4222, 0.739], ["O", 0.2561, 0.4785, 0.8225], ["O", 0.8529, 0.512, 0.917], ["O", 0.333, 0.6723, 0.6469], ["O", 0.8083, 0.677, 0.6453], ["O", 0.3496, 0.6712, 0.9602], ["O", 0.2008, 0.2825, 0.7785], ["Ga", 0.9703, 0.8683, 0.7349], ["O", 0.717, 0.1987, 0.7475], ["O", 0.4864, 0.4873, 0.6463], ["O", 0.6791, 0.204, 0.9142], ["O", 0.3438, 0.7143, 0.7079], ["O", 0.8122, 0.1679, 0.6452], ["Lu", 0.5898, 0.2672, 0.8752], ["Ga", 0.4343, 0.1614, 0.8182], ["Ga", 0.2244, 0.889, 0.7838], ["O", 0.4895, 0.6875, 0.8582], ["O", 0.4349, 0.2267, 0.7047], ["O", 0.5811, 0.6773, 0.917], ["Ga", 0.6781, 0.0446, 0.8943], ["O", 0.6532, 0.8205, 0.6464], ["Lu", 0.1682, 0.5185, 0.6779], ["O", 0.9818, 0.0337, 0.75], ["O", 0.9135, 0.8065, 0.6943], ["O", 0.744, 0.9549, 0.6966], ["Ga", 0.9437, 0.9594, 0.8754], ["Lu", 0.9664, 0.1321, 0.9351], ["O", 0.0038, 0.34, 0.9171], ["Ga", 0.4292, 0.6157, 0.7269], ["Lu", 0.1242, 0.2512, 0.7344], ["Lu", 0.8756, 0.5605, 0.6726], ["O", 0.5175, 0.402, 0.757], ["O", 0.0791, 0.0668, 0.8464], ["Ga", 0.1941, 0.7345, 0.7296], ["Ga", 0.4401, 0.8099, 0.7785], ["O", 0.9932, 0.0001, 0.6462], ["O", 0.1492, 0.8844, 0.7234], ["Ga", 0.7036, 0.8566, 0.7936], ["Lu", 0.6492, 0.5313, 0.9337], ["O", 0.3862, 0.0597, 0.8533], ["Ga", 0.6672, 0.5401, 0.7342], ["Lu", 0.1918, 0.991, 0.9327], ["O", 0.4004, 0.1583, 0.9094], ["Lu", 0.4025, 0.4439, 0.7947], ["Lu", 0.139, 0.963, 0.677], ["Ga", 0.2945, 0.5407, 0.8606], ["O", 0.7091, 0.6975, 0.8056], ["O", 0.0465, 0.5932, 0.7036], ["Lu", 0.5004, 0.1848, 0.7463], ["O", 0.9636, 0.6303, 0.8223], ["O", 0.5797, 0.4611, 0.8882], ["O", 0.1056, 0.5963, 0.7611], ["O", 0.4851, 0.4844, 0.9641], ["O", 0.406, 0.6229, 0.7675], ["O", 0.5, 0.8911, 0.9046], ["Ga", 0.6203, 0.6512, 0.8774], ["O", 0.6268, 0.8813, 0.7568], ["O", 0.353, 0.8882, 0.7548], ["O", 0.2898, 0.4431, 0.7098], ["O", 0.8384, 0.6677, 0.9635], ["O", 0.8278, 0.0129, 0.8981], ["O", 0.195, 0.6443, 0.8635], ["O", 0.3381, 0.1556, 0.6472], ["O", 0.4188, 0.3153, 0.833], ["O", 0.1384, 0.15, 0.6953], ["O", 0.1497, 0.8214, 0.6462], ["O", 0.818, 0.7053, 0.7509], ["Lu", 0.2718, 0.2141, 0.8727], ["O", 0.6902, 0.3628, 0.6459], ["Ga", 0.5131, 0.1619, 0.9424], ["Lu", 0.3462, 0.3308, 0.6768], ["O", 0.662, 0.3355, 0.9626], ["O", 0.5427, 0.0333, 0.7051], ["O", 0.9798, 0.3004, 0.7104], ["O", 0.6747, 0.8621, 0.9635], ["O", 0.7767, 0.4235, 0.8548], ["Lu", 0.0612, 0.0773, 0.7974], ["Ga", 0.6883, 0.0307, 0.7293], ["Ga", 0.5259, 0.7951, 0.9366], ["O", 0.0422, 0.8633, 0.7855], ["O", 0.7433, 0.4479, 0.711], ["O", 0.4978, 0.0039, 0.9631], ["O", 0.3251, 0.093, 0.7846], ["O", 0.159, 0.3173, 0.9633], ["O", 0.5635, 0.8998, 0.8116], ["Ga", 0.7918, 0.4053, 0.8145], ["O", 0.1573, 0.3346, 0.6483], ["O", 0.0224, 0.0029, 0.9636], ["Lu", 0.9402, 0.1358, 0.6751], ["O", 0.9092, 0.3222, 0.8116], ["Lu", 0.5523, 0.1849, 0.6728], ["Lu", 0.5041, 0.8566, 0.6745], ["Lu", 0.2192, 0.4735, 0.9304], ["O", 0.0034, 0.4995, 0.6457], ["O", 0.7995, 0.4837, 0.7776], ["O", 0.153, 0.8201, 0.9651], ["O", 0.3466, 0.1539, 0.965]]}, "structure_after_r2scan": {"lattice_angstrom": [[9.228, 5.328, 0.0], [-9.228, 5.328, 0.0], [0.0, 0.0, 44.987]], "sites_fractional": [["Si", 0.0003, 0.4994, 0.6089], ["Si", 0.1614, 0.8286, 0.6096], ["Si", 0.997, 0.999, 0.6094], ["Si", 0.1633, 0.3331, 0.6105], ["Si", 0.3315, 0.6662, 0.6097], ["Si", 0.3332, 0.1631, 0.6095], ["Si", 0.4955, 0.4972, 0.6103], ["Si", 0.6639, 0.8298, 0.6088], ["Si", 0.496, 0.9991, 0.6075], ["Si", 0.6708, 0.3407, 0.6092], ["Si", 0.8271, 0.6701, 0.6086], ["Si", 0.8262, 0.1662, 0.6092], ["C", 0.1659, 0.6656, 0.5952], ["C", 0.3285, 0.9965, 0.595], ["C", 0.1664, 0.167, 0.5966], ["C", 0.3298, 0.4988, 0.596], ["C", 0.4988, 0.8327, 0.5955], ["C", 0.4992, 0.3323, 0.5959], ["C", 0.6606, 0.6641, 0.5947], ["C", 0.8301, 0.9992, 0.5958], ["C", 0.6628, 0.1687, 0.595], ["C", 0.8355, 0.5052, 0.5954], ["C", 0.997, 0.8334, 0.5953], ["C", 0.997, 0.3312, 0.5956], ["Si", 0.1666, 0.6664, 0.5534], ["Si", 0.3322, 0.9993, 0.5532], ["Si", 0.1668, 0.167, 0.5538], ["Si", 0.3324, 0.4996, 0.5538], ["Si", 0.4997, 0.8328, 0.5533], ["Si", 0.4998, 0.3329, 0.5536], ["Si", 0.6653, 0.666, 0.5531], ["Si", 0.8328, 0.9996, 0.5535], ["Si", 0.6659, 0.1673, 0.5532], ["Si", 0.8339, 0.5012, 0.5533], ["Si", 0.9995, 0.8333, 0.5534], ["Si", 0.9999, 0.333, 0.5535], ["C", 0.1667, 0.5, 0.5393], ["C", 0.3333, 0.8333, 0.5393], ["C", 0.1667, 1.0, 0.5393], ["C", 0.3333, 0.3333, 0.5393], ["C", 0.5, 0.6667, 0.5393], ["C", 0.5, 0.1667, 0.5393], ["C", 0.6667, 0.5, 0.5393], ["C", 0.8333, 0.8333, 0.5393], ["C", 0.6667, 1.0, 0.5393], ["C", 0.8333, 0.3333, 0.5393], ["C", 0.0, 0.6667, 0.5393], ["C", 0.0, 0.1667, 0.5393], ["Si", 0.1667, 0.5, 0.4972], ["Si", 0.3333, 0.8333, 0.4972], ["Si", 0.1667, 1.0, 0.4972], ["Si", 0.3333, 0.3333, 0.4972], ["Si", 0.5, 0.6667, 0.4972], ["Si", 0.5, 0.1667, 0.4972], ["Si", 0.6667, 0.5, 0.4972], ["Si", 0.8333, 0.8333, 0.4972], ["Si", 0.6667, 1.0, 0.4972], ["Si", 0.8333, 0.3333, 0.4972], ["Si", 0.0, 0.6667, 0.4972], ["Si", 0.0, 0.1667, 0.4972], ["C", 0.1667, 0.6667, 0.4832], ["C", 0.3333, 0.0, 0.4832], ["C", 0.1667, 0.1667, 0.4832], ["C", 0.3333, 0.5, 0.4832], ["C", 0.5, 0.8333, 0.4832], ["C", 0.5, 0.3333, 0.4832], ["C", 0.6667, 0.6667, 0.4832], ["C", 0.8333, 0.0, 0.4832], ["C", 0.6667, 0.1667, 0.4832], ["C", 0.8333, 0.5, 0.4832], ["C", 0.0, 0.8333, 0.4832], ["C", 0.0, 0.3333, 0.4832], ["Si", 0.1667, 0.6667, 0.4412], ["Si", 0.3333, 0.0, 0.4412], ["Si", 0.1667, 0.1667, 0.4412], ["Si", 0.3333, 0.5, 0.4412], ["Si", 0.5, 0.8333, 0.4412], ["Si", 0.5, 0.3333, 0.4412], ["Si", 0.6667, 0.6667, 0.4412], ["Si", 0.8333, 0.0, 0.4412], ["Si", 0.6667, 0.1667, 0.4412], ["Si", 0.8333, 0.5, 0.4412], ["Si", 0.0, 0.8333, 0.4412], ["Si", 0.0, 0.3333, 0.4412], ["C", 1.0, 0.5, 0.4274], ["C", 0.1667, 0.8333, 0.4274], ["C", 0.0, 0.0, 0.4274], ["C", 0.1667, 0.3333, 0.4274], ["C", 0.3333, 0.6667, 0.4274], ["C", 0.3333, 0.1667, 0.4274], ["C", 0.5, 0.5, 0.4274], ["C", 0.6667, 0.8333, 0.4274], ["C", 0.5, 1.0, 0.4274], ["C", 0.6667, 0.3333, 0.4274], ["C", 0.8333, 0.6667, 0.4274], ["C", 0.8333, 0.1667, 0.4274], ["Si", 1.0, 0.5, 0.3853], ["Si", 0.1667, 0.8333, 0.3853], ["Si", 0.0, 0.0, 0.3853], ["Si", 0.1667, 0.3333, 0.3853], ["Si", 0.3333, 0.6667, 0.3853], ["Si", 0.3333, 0.1667, 0.3853], ["Si", 0.5, 0.5, 0.3853], ["Si", 0.6667, 0.8333, 0.3853], ["Si", 0.5, 1.0, 0.3853], ["Si", 0.6667, 0.3333, 0.3853], ["Si", 0.8333, 0.6667, 0.3853], ["Si", 0.8333, 0.1667, 0.3853], ["C", 0.1667, 0.6667, 0.3713], ["C", 0.3333, 0.0, 0.3713], ["C", 0.1667, 0.1667, 0.3713], ["C", 0.3333, 0.5, 0.3713], ["C", 0.5, 0.8333, 0.3713], ["C", 0.5, 0.3333, 0.3713], ["C", 0.6667, 0.6667, 0.3713], ["C", 0.8333, 0.0, 0.3713], ["C", 0.6667, 0.1667, 0.3713], ["C", 0.8333, 0.5, 0.3713], ["C", 0.0, 0.8333, 0.3713], ["C", 0.0, 0.3333, 0.3713], ["H", 0.1667, 0.6667, 0.3475], ["H", 0.3333, 0.0, 0.3475], ["H", 0.1667, 0.1667, 0.3475], ["H", 0.3333, 0.5, 0.3475], ["H", 0.5, 0.8333, 0.3475], ["H", 0.5, 0.3333, 0.3475], ["H", 0.6667, 0.6667, 0.3475], ["H", 0.8333, 0.0, 0.3475], ["H", 0.6667, 0.1667, 0.3475], ["H", 0.8333, 0.5, 0.3475], ["H", 0.0, 0.8333, 0.3475], ["H", 0.0, 0.3333, 0.3475], ["Si", 0.0042, 0.501, 0.0004], ["Si", 0.1673, 0.8307, 0.0014], ["Si", 0.0068, 0.9993, 0.9999], ["Si", 0.1679, 0.3295, 1.0], ["Si", 0.3396, 0.6681, 0.9981], ["Si", 0.3378, 0.1652, 0.0008], ["Si", 0.4982, 0.4969, 0.9995], ["Si", 0.6712, 0.8393, 0.999], ["Si", 0.4999, 0.9994, 0.9995], ["Si", 0.6672, 0.3341, 0.0003], ["Si", 0.8349, 0.6683, 0.0002], ["Si", 0.8339, 0.1704, 0.9998], ["C", 0.1716, 0.6657, 0.0135], ["C", 0.334, 0.9973, 0.0146], ["C", 0.1709, 0.1663, 0.0141], ["C", 0.3331, 0.4996, 0.0131], ["C", 0.502, 0.834, 0.0131], ["C", 0.5023, 0.3336, 0.0143], ["C", 0.6671, 0.668, 0.0128], ["C", 0.839, 0.0038, 0.0129], ["C", 0.6665, 0.167, 0.0137], ["C", 0.8355, 0.5003, 0.0134], ["C", 0.0008, 0.8319, 0.0146], ["C", 0.0024, 0.334, 0.0138], ["Si", 0.1681, 0.6662, 0.0558], ["Si", 0.3334, 0.9993, 0.0561], ["Si", 0.1674, 0.1666, 0.056], ["Si", 0.333, 0.5001, 0.0555], ["Si", 0.4998, 0.8331, 0.0555], ["Si", 0.5004, 0.3333, 0.056], ["Si", 0.6666, 0.667, 0.0554], ["Si", 0.8345, 0.0007, 0.0554], ["Si", 0.6663, 0.1666, 0.0558], ["Si", 0.8334, 0.4997, 0.0558], ["Si", 0.9998, 0.8332, 0.0562], ["Si", 0.0005, 0.3335, 0.0559], ["C", 0.1667, 0.5, 0.0698], ["C", 0.3333, 0.8333, 0.0698], ["C", 0.1667, 1.0, 0.0698], ["C", 0.3333, 0.3333, 0.0698], ["C", 0.5, 0.6667, 0.0698], ["C", 0.5, 0.1667, 0.0698], ["C", 0.6667, 0.5, 0.0698], ["C", 0.8333, 0.8333, 0.0698], ["C", 0.6667, 1.0, 0.0698], ["C", 0.8333, 0.3333, 0.0698], ["C", 0.0, 0.6667, 0.0698], ["C", 0.0, 0.1667, 0.0698], ["Si", 0.1667, 0.5, 0.1119], ["Si", 0.3333, 0.8333, 0.1119], ["Si", 0.1667, 1.0, 0.1119], ["Si", 0.3333, 0.3333, 0.1119], ["Si", 0.5, 0.6667, 0.1119], ["Si", 0.5, 0.1667, 0.1119], ["Si", 0.6667, 0.5, 0.1119], ["Si", 0.8333, 0.8333, 0.1119], ["Si", 0.6667, 1.0, 0.1119], ["Si", 0.8333, 0.3333, 0.1119], ["Si", 0.0, 0.6667, 0.1119], ["Si", 0.0, 0.1667, 0.1119], ["C", 0.1667, 0.6667, 0.126], ["C", 0.3333, 0.0, 0.126], ["C", 0.1667, 0.1667, 0.126], ["C", 0.3333, 0.5, 0.126], ["C", 0.5, 0.8333, 0.126], ["C", 0.5, 0.3333, 0.126], ["C", 0.6667, 0.6667, 0.126], ["C", 0.8333, 0.0, 0.126], ["C", 0.6667, 0.1667, 0.126], ["C", 0.8333, 0.5, 0.126], ["C", 0.0, 0.8333, 0.126], ["C", 0.0, 0.3333, 0.126], ["Si", 0.1667, 0.6667, 0.1679], ["Si", 0.3333, 0.0, 0.1679], ["Si", 0.1667, 0.1667, 0.1679], ["Si", 0.3333, 0.5, 0.1679], ["Si", 0.5, 0.8333, 0.1679], ["Si", 0.5, 0.3333, 0.1679], ["Si", 0.6667, 0.6667, 0.1679], ["Si", 0.8333, 0.0, 0.1679], ["Si", 0.6667, 0.1667, 0.1679], ["Si", 0.8333, 0.5, 0.1679], ["Si", 0.0, 0.8333, 0.1679], ["Si", 0.0, 0.3333, 0.1679], ["C", 1.0, 0.5, 0.1818], ["C", 0.1667, 0.8333, 0.1818], ["C", 0.0, 0.0, 0.1818], ["C", 0.1667, 0.3333, 0.1818], ["C", 0.3333, 0.6667, 0.1818], ["C", 0.3333, 0.1667, 0.1818], ["C", 0.5, 0.5, 0.1818], ["C", 0.6667, 0.8333, 0.1818], ["C", 0.5, 1.0, 0.1818], ["C", 0.6667, 0.3333, 0.1818], ["C", 0.8333, 0.6667, 0.1818], ["C", 0.8333, 0.1667, 0.1818], ["Si", 1.0, 0.5, 0.2239], ["Si", 0.1667, 0.8333, 0.2239], ["Si", 0.0, 0.0, 0.2239], ["Si", 0.1667, 0.3333, 0.2239], ["Si", 0.3333, 0.6667, 0.2239], ["Si", 0.3333, 0.1667, 0.2239], ["Si", 0.5, 0.5, 0.2239], ["Si", 0.6667, 0.8333, 0.2239], ["Si", 0.5, 1.0, 0.2239], ["Si", 0.6667, 0.3333, 0.2239], ["Si", 0.8333, 0.6667, 0.2239], ["Si", 0.8333, 0.1667, 0.2239], ["C", 0.1667, 0.6667, 0.2379], ["C", 0.3333, 0.0, 0.2379], ["C", 0.1667, 0.1667, 0.2379], ["C", 0.3333, 0.5, 0.2379], ["C", 0.5, 0.8333, 0.2379], ["C", 0.5, 0.3333, 0.2379], ["C", 0.6667, 0.6667, 0.2379], ["C", 0.8333, 0.0, 0.2379], ["C", 0.6667, 0.1667, 0.2379], ["C", 0.8333, 0.5, 0.2379], ["C", 0.0, 0.8333, 0.2379], ["C", 0.0, 0.3333, 0.2379], ["H", 0.1667, 0.6667, 0.2617], ["H", 0.3333, 0.0, 0.2617], ["H", 0.1667, 0.1667, 0.2617], ["H", 0.3333, 0.5, 0.2617], ["H", 0.5, 0.8333, 0.2617], ["H", 0.5, 0.3333, 0.2617], ["H", 0.6667, 0.6667, 0.2617], ["H", 0.8333, 0.0, 0.2617], ["H", 0.6667, 0.1667, 0.2617], ["H", 0.8333, 0.5, 0.2617], ["H", 0.0, 0.8333, 0.2617], ["H", 0.0, 0.3333, 0.2617], ["Lu", 0.9663, 0.6295, 0.8722], ["O", 0.4909, 0.9969, 0.6442], ["O", 0.6374, 0.2176, 0.8094], ["Ga", 0.8765, 0.6788, 0.7909], ["O", 0.8546, 0.0398, 0.8068], ["Lu", 0.4289, 0.8594, 0.8516], ["O", 0.6032, 0.6375, 0.7069], ["O", 0.0796, 0.7843, 0.9094], ["Ga", 0.8566, 0.3481, 0.9358], ["O", 0.838, 0.7565, 0.8726], ["O", 0.6679, 0.0851, 0.8569], ["O", 0.2774, 0.4066, 0.8899], ["Ga", 0.9969, 0.6665, 0.9425], ["O", 0.8369, 0.1881, 0.9634], ["Ga", 0.7491, 0.7772, 0.6769], ["O", 0.0087, 0.5078, 0.963], ["Ga", 0.7639, 0.1401, 0.8197], ["O", 0.2922, 0.7887, 0.8089], ["Lu", 0.1223, 0.5525, 0.8078], ["O", 0.1026, 0.0776, 0.9044], ["Lu", 0.9029, 0.4213, 0.7392], ["O", 0.2658, 0.4795, 0.8228], ["O", 0.858, 0.5109, 0.9171], ["O", 0.3341, 0.6713, 0.6465], ["O", 0.8108, 0.6755, 0.6451], ["O", 0.3525, 0.6691, 0.9601], ["O", 0.2087, 0.2772, 0.7785], ["Ga", 0.9781, 0.8678, 0.7341], ["O", 0.7246, 0.1968, 0.7474], ["O", 0.4868, 0.4867, 0.646], ["O", 0.6836, 0.2, 0.9144], ["O", 0.347, 0.71, 0.7071], ["O", 0.8129, 0.1662, 0.645], ["Lu", 0.6002, 0.2618, 0.8747], ["Ga", 0.4462, 0.1605, 0.818], ["Ga", 0.2375, 0.8915, 0.7835], ["O", 0.4991, 0.6842, 0.8579], ["O", 0.4367, 0.2248, 0.7039], ["O", 0.5901, 0.6757, 0.9166], ["Ga", 0.6846, 0.0401, 0.8952], ["O", 0.6551, 0.8188, 0.6461], ["Lu", 0.1707, 0.517, 0.6775], ["O", 0.9879, 0.0301, 0.7501], ["O", 0.9173, 0.8044, 0.6938], ["O", 0.7497, 0.9542, 0.6961], ["Ga", 0.9524, 0.9583, 0.8759], ["Lu", 0.9697, 0.1297, 0.9358], ["O", 0.0065, 0.3376, 0.9168], ["Ga", 0.4335, 0.6134, 0.7265], ["Lu", 0.1283, 0.2492, 0.7344], ["Lu", 0.8758, 0.5576, 0.6724], ["O", 0.5253, 0.4054, 0.7565], ["O", 0.088, 0.0654, 0.8467], ["Ga", 0.1978, 0.7307, 0.7293], ["Ga", 0.4465, 0.8048, 0.7782], ["O", 0.9937, 0.999, 0.646], ["O", 0.1554, 0.8826, 0.7224], ["Ga", 0.7116, 0.8598, 0.7937], ["Lu", 0.6523, 0.526, 0.9336], ["O", 0.3997, 0.0572, 0.8527], ["Ga", 0.6748, 0.543, 0.7338], ["Lu", 0.1959, 0.9906, 0.9334], ["O", 0.4066, 0.1572, 0.9092], ["Lu", 0.4076, 0.4403, 0.7948], ["Lu", 0.1412, 0.9617, 0.6765], ["Ga", 0.3032, 0.5401, 0.8611], ["O", 0.7241, 0.7038, 0.8047], ["O", 0.0487, 0.5916, 0.7034], ["Lu", 0.513, 0.1943, 0.7451], ["O", 0.9706, 0.6284, 0.8225], ["O", 0.5839, 0.4553, 0.8874], ["O", 0.1101, 0.5903, 0.7607], ["O", 0.489, 0.4851, 0.9637], ["O", 0.4103, 0.6177, 0.767], ["O", 0.5057, 0.8858, 0.9043], ["Ga", 0.6294, 0.6479, 0.8772], ["O", 0.6333, 0.8783, 0.7564], ["O", 0.3552, 0.8772, 0.7542], ["O", 0.2949, 0.4411, 0.7094], ["O", 0.8395, 0.6657, 0.9633], ["O", 0.8342, 0.0085, 0.8986], ["O", 0.2054, 0.6455, 0.864], ["O", 0.339, 0.1537, 0.6468], ["O", 0.4228, 0.31, 0.8324], ["O", 0.1404, 0.1484, 0.6951], ["O", 0.1512, 0.821, 0.6457], ["O", 0.8332, 0.7011, 0.7501], ["Lu", 0.283, 0.2167, 0.8736], ["O", 0.6915, 0.3615, 0.6458], ["Ga", 0.517, 0.1608, 0.9426], ["Lu", 0.3478, 0.3285, 0.6761], ["O", 0.665, 0.3345, 0.9624], ["O", 0.5492, 0.0333, 0.7044], ["O", 0.9867, 0.3023, 0.71], ["O", 0.6783, 0.8628, 0.9632], ["O", 0.7924, 0.421, 0.8565], ["Lu", 0.0676, 0.0743, 0.7979], ["Ga", 0.6907, 0.0273, 0.7291], ["Ga", 0.5301, 0.7893, 0.9365], ["O", 0.0555, 0.8648, 0.786], ["O", 0.7444, 0.4419, 0.7112], ["O", 0.4981, 0.0019, 0.9629], ["O", 0.3466, 0.0946, 0.7832], ["O", 0.1595, 0.3153, 0.9633], ["O", 0.5666, 0.8894, 0.8114], ["Ga", 0.8059, 0.4122, 0.8157], ["O", 0.1582, 0.3331, 0.6481], ["O", 0.0258, 0.0011, 0.9636], ["Lu", 0.9441, 0.1381, 0.6747], ["O", 0.9251, 0.3294, 0.8123], ["Lu", 0.5528, 0.1816, 0.6719], ["Lu", 0.507, 0.8539, 0.6738], ["Lu", 0.2209, 0.4725, 0.9308], ["O", 0.0052, 0.4992, 0.6456], ["O", 0.807, 0.4815, 0.7782], ["O", 0.1554, 0.818, 0.9651], ["O", 0.3504, 0.1551, 0.9648]]}, "definitions": "The barrier for holes is the channel's valence edge less the insulator's, and that for electrons is the insulator's conduction edge less the channel's. By our own rule, the glass's valence edge passes over one filled level for every 20 anions, which in oxides usually puts it 0.2 to 0.7 eV under the highest, and with nitrogen can put it further. Its conduction edge passes over up to as many empty levels that are spread over fewer than ten atoms.", "run_times": ["r²SCAN and HSE06 on the channel's crystal (8 atoms): 8 s on 16 vCPUs (Intel Xeon).", "melt, quench and vibrations of the glass with PET-MAD, 6 runs (110 atoms): 928 to 1,923 s each on 4 vCPUs (Intel Xeon).", "r²SCAN relaxation of the glass in the DFT code, 6 runs (110 atoms): 192 to 613 s each on 16 vCPUs (AMD EPYC, Intel Xeon).", "levels of the glass in the DFT code, once with HSE06 and twice with dielectric-dependent PBE0, 6 runs (110 atoms): 527 to 960 s each on 16 vCPUs (AMD EPYC, Intel Xeon).", "melt and quench of the insulator on the channel with PET-MAD, 10 runs (285 atoms): 599 to 1,773 s each on 16 vCPUs (AMD EPYC, Intel Xeon).", "r²SCAN relaxation of the stack in the DFT code, 10 runs (381 atoms): 177 to 664 s each on 16 vCPUs (AMD EPYC, Intel Xeon)."]}